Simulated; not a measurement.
{"formula": "Nb2Ni3Zn", "space_group": "Fmmm", "property": "orbital make-up of the electronic states", "method": {"name": "r²SCAN, with Löwdin's projections of the states", "program": "our DFT code", "known_error": "In our tests on 61 crystals, our DFT code and VASP agreed within 0.05 eV on a centre and 1 point on a share nine times in ten, but another choice of orbitals often changes a share by 10 to 60% of itself, and typically moves a centre by 0.1 eV, or by 0.3 for an early metal's d and 0.7 for a metal's p."}, "notes": ["Our DFT code projects the states on free atoms' orbitals, made orthogonal by Löwdin's method, and our own script averages over energy, so counts and shares are approximate.", "A shell's centre is the mean energy of the middle 80% of its filled states, over all its element's atoms, and its marks are the means around their 10% and 90% points. Its count includes its share of the bonds, so a formally empty shell has one too.", "In our tests against measurement (in arXiv:1505.05245 and arXiv:2007.11150), r²SCAN put the d states of Zn and Cd 1.6 to 3.2 eV too high.", "Energies are from the Fermi level, and states are counted down to −12 eV, or −17 for Nb 4d and Zn 3d. A shell may have gaps between its marks, so its centre is a mean and needn't be a level. Weight in a distant band can pull a mark far out, and the centre too.", "Densities of states are of both spins, and are converged to about 5%, except beside narrow peaks and in dips. Those at the Fermi level are averaged over about 0.1 eV, so beside a steep edge they take in its tail.", "The rest of the states lies in shells that aren't named, such as most elements' outer s, or in no orbital, as between the atoms. Most metals' empty p shells aren't projected on, so their neighbours' counts and shares take in part of that weight."], "structure": {"cell": {"a": 5.216, "b": 8.394, "c": 14.487}, "sites": [["Nb", "8f", 0.25, 0.25, 0.25], ["Nb", "8g", 0.246, 0, 0], ["Ni", "8i", 0, 0, 0.1675], ["Ni", "16m", 0, 0.2494, 0.4162], ["Zn", "8i", 0, 0, 0.334]], "relaxed_in": "r²SCAN", "starting_structure": "a calculated one from the Alexandria database"}, "values": {"filled_shells": {"Nb 4d": {"electrons_per_atom": 4.5, "centre_eV": -2.41, "lower_mark_eV": -4.9, "upper_mark_eV": -0.4}, "Ni 3d": {"electrons_per_atom": 8.8, "centre_eV": -1.83, "lower_mark_eV": -3.3, "upper_mark_eV": -0.7}, "Zn 3d": {"electrons_per_atom": 9.9, "centre_eV": -7.37, "lower_mark_eV": -7.5, "upper_mark_eV": -7.0}}, "states_at_the_fermi_level_per_eV_per_atom": 0.66, "mean_states_per_eV_per_atom_in_ranges_from_the_fermi_level": {"−1.5 to 0 eV": 1.7, "−0.3 to 0 eV": 0.83, "0 to 0.3 eV": 0.55, "0 to 1.5 eV": 0.45}, "shares_at_the_fermi_level_percent": {"Ni 3d": 43, "Nb 4d": 42, "the rest": 15}, "states_at_the_fermi_level_per_eV_per_atom_of_its_element": {"Nb 4d": 0.84, "Ni 3d": 0.56, "Zn 3d": 0.011}}, "ground_state": {"method": "r²SCAN", "program": "our DFT code", "energy_above_hull_meV_per_atom": 64, "magnetic_order": "none"}, "notes_on_the_results": {"notes": ["Within 1.5 eV of the Fermi level the density of states, per eV and atom and averaged over about 0.1 eV, is highest (2.61) at −1.30 eV. It stays above half of that from −2.93 to −0.38 eV, which reaches beyond those 1.5 eV. Within 1.5 eV of the Fermi level it is lowest (0.35) at +0.65 eV."]}, "run_times": {"this_property": ["Our DFT code, r²SCAN single point with density of states (12 atoms, 9×9×9 k-mesh, 16×16×16 k-mesh for the density of states): 41 s on 16 vCPUs (AMD EPYC)."]}}